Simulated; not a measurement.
{"defect": "a vacancy of N", "place": "3.5 Å into the amorphous Si₃N₄ from interface 2, GaN(1-100) under Si₃N₄", "stack": "Si₃N₄ on GaN(1-100)", "series": ["the N vacancy in a stack of Si₃N₄ on GaN(1-100), by its depth at interface 2, GaN(1-100) under Si₃N₄"], "model": "The clean cell has 298 atoms and is 12.7 × 10.4 Å in the plane. It repeats 13 Å of GaN and 11 Å of amorphous Si₃N₄, with no vacuum. In the plane the GaN has r²SCAN's lattice constant (a = 3.184 Å). The film is one small, fully bonded network of about 2.8 g/cm³, which stands in for the glass. 10% of its atoms are H, which its band edges and permittivity leave out. Each face has seven Ga–N and seven N–Si bonds to the film. In r²SCAN the highest filled level, which lies mostly on N in the film, is 0.8 eV over the channel's valence edge. One H bridges Ga and Si. The cell is one of 48 networks that were annealed by switching bonds under a model of springs, with 18 H atoms on chosen sorts of site. The learned potential PET-MAD relaxed the lowest, and r²SCAN chose among eight for a low energy, a clean gap, a small field in the channel and a usual density. The cell was aged until 47 anneals and pushes with PET-MAD proposed nothing that r²SCAN put 0.01 eV lower. r²SCAN then relaxed its atoms and its period. A real interface has many local structures, and this is only one.", "method": "Plane-wave PAW DFT in our DFT code, with waves that fade out about a cutoff of 510 eV and end at 561, the one k-point (¼, ¼, ¼) and 0.01 eV of Gaussian smearing. The meta-GGA r²SCAN and the screened hybrid HSE06 each relaxed all the atoms, at a fixed lattice. The learned potential PET-MAD, which knows no charge, relaxed 72 starts near this site and proposed 19 forms. Rough neutral single points, and then the relaxed states' orbitals, suggested which charges could be stable with the Fermi level between about 0.7 and 4.8 eV on HSE06's scale below. No charge past ±4 was tried, nor past ±2 in a cell that differs from the clean one only by an O atom or an added H. r²SCAN relaxed the likeliest forms, and some that were built by rule, with the charge +3, +2, +1, 0 or −1. In each charge that it held, it also relaxed any new form among the lowest two that another learned potential found from those forms and 32 or more distortions. That search had two rounds, whose starts and forms are counted together, repeats included. The second had more and other distortions, and handed up to twice as many forms to r²SCAN. HSE06 relaxed the lowest of them and further starts, with the charge +1, 0 or −1. Each charge's lowest state was then solved again, in every functional, with a free spin and a search for lower electronic states. A charge counts only if it stays at the defect. Its periodic images are removed by this study's own solution of Komsa and Pasquarello's model, with a Gaussian charge and a fitted dipole between layers of calculated permittivity, lined up at the far atoms. As a check, HSE06 relaxed each state again in a cell of twice the area, without that search. A layer's band edges are calculated apart, in the same functional on a k-mesh, and lined up by the potential at its inner atoms. They are the bulk material's, and lack a thin layer's confinement, though a monolayer's are those of the lone sheet. A crystal's have r²SCAN's shift from spin–orbit coupling, which nothing else has, and a glass's lie in the tails of its bands. No energy has vibrations or temperature.", "known_errors": "Against 10 measured levels of dangling bonds at Si and SiC under SiO₂, HSE06 was 0.58 eV off on average (28% of the gap). That failed our check, as it did no better between like cases than predicting no change. On Si its +1/0 levels were on average 0.31 eV too low (28%), and its 0/−1 levels 0.13 eV too high (12%). On SiC those of a C adatom over a second-layer C, which may not be the measured centre, were 2.01 eV too high (62%). On the hollow site, which was tried afterwards, its +1/0 level was 0.43 eV too low (13%), and its 0/−1 level 0.92 eV too high (28%). Against 46 measured levels of main-group defects in bulk crystals, placed in the middle of such stacks' channels, HSE06 gave a value for 43, and was 0.13 eV off on average (7% of the gap). That missed our marks, but beat predicting no change between like cases. Against 24 measured levels of transition metals placed likewise, HSE06 was 0.18 eV off on average (13% of the gap). That passed our check. Against 9 measured levels in insulators, which are less surely assigned, HSE06 gave a value for 7, and was 0.54 eV off on average (8% of the insulator's calculated gap), mostly too low. That missed our marks, but beat predicting no change between like cases. Against 36 measured valence offsets at insulators, HSE06 was 0.73 eV off on average (36% of their size), mostly too low. That missed our marks, but beat predicting no change between like cases. HSE06's isotropic hyperfine couplings were a median of 22% from 9 measured ones. That missed our marks, but beat predicting no change between like cases. At the nitride's K centre (a dangling bond on Si with three N behind it), HSE06 had the neutral's spin on that Si, as measured, at 6 of 6 sites, and the measured negative U at 2 of 6 sites (with no value at 1). The mean of its two levels was 1.22 eV too low (27% of the gap). This is no independent check. A 4×4 k-mesh moved r²SCAN's formation energies of seven defects by up to 0.03 eV (about 1%) in a stack on Si that is 12 Å wide, and a Si vacancy's by 0.18 eV (about 5%) in one of 11 Å. The search for forms had one round unless the method says two, and it can miss a lower one, above all in a glass. After one round, a harder search put some charge over 0.1 eV lower in r²SCAN in 18 of 70 random defects, by 0.55 eV on average (19% of those formation energies) and up to 1.3. After two, a third round did so in 8 of 50 others, by 0.47 eV on average (23% of those formation energies) and up to 1.0. A state with fewer than two unpaired electrons had our DFT code's light search for lower electronic states, and its standard one lowered none of 180 such states. In 139 defects, VASP's r²SCAN levels on the same structures differed by 0.02 eV on average (0.8% of the first layer's HSE06 gap).", "notes": ["In HSE06's charge −1 one of the stack's own H atoms has left its bond (N173–H174), which makes another defect. Its energy and levels include that reaction.", "The defect may have further levels in its own layer's wider gap, since a charge whose orbital lies in the bands of GaN can't be kept on it here.", "In HSE06 the valence band of amorphous Si₃N₄ reaches into the gap of GaN, to 0.95 eV, so a level or a Fermi level under that lies in that band.", "At a level outside the gap of GaN, one of the two charges would in time give its carrier to those bands. It stays at the defect here, since this thin cell's gap is wider or its own atoms hold it."], "conventions": "Edges, levels and orbitals count from each functional's own valence edge of GaN, where that layer comes nearest to the defect. A formation energy has the Fermi level there, and exchanges atoms with N₂ molecules. Atoms keep their numbers in the clean stack. The near atoms' places count from the defect's centre, with z across the layers. Each is at its periodic image nearest that, so a bond may cross the cell's edge. An IAO charge is an atom's charge in our DFT code's intrinsic atomic orbitals. A distortion includes any shift of whole layers against each other, which so small a cell can exaggerate.", "the_site_in_the_clean_stack_in_HSE06": {"atoms": [{"atom": "N280", "bonds_angstrom": ["Si 1.737", "Si 1.747", "Si 1.759"], "bond_angles_degrees": [111.7, 120.1, 128.0], "iao_charge": -1.09}], "distances_between_its_neighbours_angstrom": [2.88, 3.03, 3.15]}, "band_edges_eV": {"HSE06": {"GaN": {"valence": 0.0, "conduction": 3.21}, "amorphous Si₃N₄": {"valence": 0.95, "conduction": 5.4}}, "HISS": {"GaN": {"valence": 0.0, "conduction": 4.06}, "amorphous Si₃N₄": {"valence": 0.89, "conduction": 6.17}}, "TASK": {"GaN": {"valence": 0.0, "conduction": 3.11}, "amorphous Si₃N₄": {"valence": 1.03, "conduction": 5.54}}, "r²SCAN": {"GaN": {"valence": 0.0, "conduction": 2.36}, "amorphous Si₃N₄": {"valence": 1.01, "conduction": 4.56}}, "G₀W₀ from HSE06, in the bulk crystal, on HSE06's scale, with no like correction to the defect's levels": {"known_error": "G₀W₀'s edges aren't shown to be better than the hybrids'. It has no vertex terms or vibrations, its gap of Si is 1.41 eV, or 26% over the 1.12 measured at room temperature, and a start from r²SCAN made seven crystals' gaps 6 to 15% narrower.", "GaN": {"valence": -0.8, "conduction": 3.11}}}, "lowest held charges as the Fermi level rises through the gap of GaN": {"HSE06": ["+1", "−1"], "HISS": ["+1", "−1"], "TASK": ["+1", "−1"], "r²SCAN": ["+1"]}, "charge_transition_levels": [{"charges": "+1/0", "eV": {"HSE06": 3.57, "HISS": 4.07, "TASK": 3.23, "r²SCAN": 2.9}, "against GaN": {"over the conduction edge": ["HSE06", "HISS", "TASK", "r²SCAN"]}, "in_HSE06": {"both_charges_can_be_the_lowest": false, "mass_weighted_distortion_angstrom_root_u": 10.6, "note": "The two charges differ in their bonds, so the distortion and any relaxation energy include that rebonding, which may have a barrier.", "from the edges of GaN, eV": {"over_valence": 3.57, "under_conduction": -0.36}, "from the edges of amorphous Si₃N₄, eV": {"over_valence": 2.62, "under_conduction": 1.82}, "at the fixed atoms of charge 0": {"vertical_level_eV": 1.7, "relaxation_energy_eV": 1.88}, "eV in a cell of twice the area": 3.54}}, {"charges": "+1/−1", "eV": {"HSE06": 3.18, "HISS": 3.65, "TASK": 2.79, "r²SCAN": 2.61}, "against GaN": {"in the gap": ["HSE06", "HISS", "TASK"], "over the conduction edge": ["r²SCAN"]}, "in_HSE06": {"both_charges_can_be_the_lowest": true, "mass_weighted_distortion_angstrom_root_u": 11.2, "note": "The two charges differ in their bonds, so the distortion and any relaxation energy include that rebonding, which may have a barrier.", "from the edges of GaN, eV": {"over_valence": 3.18, "under_conduction": 0.03}, "from the edges of amorphous Si₃N₄, eV": {"over_valence": 2.23, "under_conduction": 2.21}, "eV in a cell of twice the area": 3.14}}, {"charges": "0/−1", "eV": {"HSE06": 2.79, "HISS": 3.24, "TASK": 2.35, "r²SCAN": 2.31}, "against GaN": {"in the gap": ["HSE06", "HISS", "TASK", "r²SCAN"]}, "in_HSE06": {"both_charges_can_be_the_lowest": false, "note": "The two charges differ in their bonds, so the distortion and any relaxation energy include that rebonding, which may have a barrier.", "from the edges of GaN, eV": {"over_valence": 2.79, "under_conduction": 0.42}, "from the edges of amorphous Si₃N₄, eV": {"over_valence": 1.84, "under_conduction": 2.6}, "at the fixed atoms of charge 0": {"vertical_level_eV": 4.0, "relaxation_energy_eV": 1.21}, "at the fixed atoms of charge −1": {"vertical_level_eV": 1.02, "relaxation_energy_eV": 1.77}, "eV in a cell of twice the area": 2.74}}], "U = E(q+1) + E(q−1) − 2E(q), in eV, by q": {"0": {"HSE06": -0.78, "HISS": -0.83, "TASK": -0.88, "r²SCAN": -0.59}}, "charge_states": [{"charge": "+1", "formation_energy_eV": {"HSE06": 1.25, "HISS": 1.19, "r²SCAN": 1.96}, "in_HSE06": {"net_spin_moment_mu_B": 0, "atoms": [{"atom": "Si223", "bonds_angstrom": {"N181": 1.696, "N286": 1.733, "N292": 1.774, "Si208": 2.383}, "bond_angles_degrees": [94.6, 100.8, 101.2, 114.9, 117.3, 123.7], "iao_charge": 1.1, "iao_charge_in_the_clean_stack": 1.47}, {"atom": "Si208", "bonds_angstrom": {"N262": 1.762, "N271": 1.806, "N264": 1.809, "Si223": 2.383}, "bond_angles_degrees": [85.9, 89.4, 102.3, 104.2, 123.1, 143.8], "iao_charge": 1.07, "iao_charge_in_the_clean_stack": 1.45}, {"atom": "Si235", "bonds_angstrom": {"N246": 1.715, "N173": 1.773, "N257": 1.795, "N292": 1.837}, "bond_angles_degrees": [98.3, 99.4, 110.5, 113.0, 115.1, 121.2], "iao_charge": 1.46, "iao_charge_in_the_clean_stack": 1.48}, {"atom": "Ga13", "bonds_angstrom": {"N30": 1.875, "N18": 1.878, "N14": 1.897}, "bond_angles_degrees": [112.7, 117.2, 119.4], "iao_charge": 0.93, "iao_charge_in_the_clean_stack": 0.87}, {"atom": "N292", "bonds_angstrom": {"Si223": 1.774, "Si219": 1.82, "Si235": 1.837}, "bond_angles_degrees": [108.5, 115.2, 131.1], "iao_charge": -1.03, "iao_charge_in_the_clean_stack": -1.02}], "distances_across_the_defect_angstrom": {"Si223–Si208": 2.38, "Si223–Si235": 2.93, "Si208–Si235": 3.69}, "new_bonds_angstrom": {"Si208–Si223": 2.38, "Si235–N292": 1.84}, "broken_bonds_angstrom": {"Ga13–N292": 3.35}, "largest_move_of_a_host_atom_angstrom": {"within 5 Å": 1.08, "beyond": 0.34}, "included_correction_for_periodic_images_eV": 0.07, "near_atoms_angstrom": {"Si223": [1.13, -0.98, 0.09], "Si208": [0.72, 0.62, -1.62], "Si235": [-1.35, -0.08, 1.35], "N292": [0.02, -1.3, 1.43], "N173": [-2.02, 0.44, -0.2], "H174": [-1.61, 1.3, -0.55], "N181": [2.62, -0.31, 0.55], "N257": [-0.97, 1.54, 2.03], "H182": [2.69, 0.56, 0.03], "H186": [2.04, 1.02, 1.58], "N271": [0.01, 2.25, -1.96], "N286": [1.65, -2.34, -0.85], "N264": [0.74, -0.72, -2.85], "N262": [2.29, 1.4, -1.8], "N185": [1.95, 1.96, 1.97], "N246": [-2.53, -0.93, 2.26], "Si219": [0.08, -2.99, 2.11], "Si229": [2.14, -1.79, -2.46], "Ga13": [0.67, -0.15, 4.52], "N14": [0.6, 1.74, 4.35], "N30": [-0.94, -0.88, 5.13], "N18": [2.3, -0.9, 5.08]}}, "change of HSE06's formation energy in a cell of twice the area, eV": 0.03, "higher_forms_without_the_electronic_search": {"r²SCAN": [{"eV_higher": 0.37, "net_spin_moment_mu_B": 0, "new_bonds_angstrom": {"H174–N271": 1.03, "Si208–Si223": 2.35, "Si235–N292": 1.91}, "broken_bonds_angstrom": {"Ga13–N292": 3.26, "N173–H174": 2.98}}, {"eV_higher": 0.52, "net_spin_moment_mu_B": 0, "new_bonds_angstrom": {"N179–Si208": 1.89, "Si223–Si235": 2.57}}, {"eV_higher": 0.73, "net_spin_moment_mu_B": 0, "new_bonds_angstrom": {"Si208–Si223": 2.53, "Si235–N258": 2.0}}, {"eV_higher": 0.81, "net_spin_moment_mu_B": 0, "new_bonds_angstrom": {"Si208–Si223": 2.58}}]}}, {"charge": "0", "formation_energy_eV": {"HSE06": 4.82, "HISS": 5.25, "r²SCAN": 4.87}, "in_HSE06": {"net_spin_moment_mu_B": 1, "atoms": [{"atom": "Si223", "bonds_angstrom": {"N181": 1.723, "N292": 1.797, "N286": 1.839, "Si235": 2.597}, "bond_angles_degrees": [81.1, 93.2, 104.3, 117.2, 124.8, 133.6], "iao_charge": 1.03, "iao_charge_in_the_clean_stack": 1.47}, {"atom": "Si208", "bonds_angstrom": {"N262": 1.763, "N271": 1.798, "N264": 1.8}, "bond_angles_degrees": [86.9, 104.8, 124.7], "iao_charge": 1.03, "iao_charge_in_the_clean_stack": 1.45}, {"atom": "Si235", "bonds_angstrom": {"N246": 1.768, "N173": 1.768, "N257": 1.768, "Si223": 2.597}, "bond_angles_degrees": [102.7, 106.5, 108.1, 109.3, 111.6, 117.9], "iao_charge": 1.14, "iao_charge_in_the_clean_stack": 1.48}], "distances_across_the_defect_angstrom": {"Si223–Si235": 2.6, "Si223–Si208": 2.85, "Si208–Si235": 3.34}, "new_bonds_angstrom": {"Si223–Si235": 2.6}, "largest_move_of_a_host_atom_angstrom": {"within 5 Å": 0.38, "beyond": 0.36}, "hirshfeld_spins": {"Si208": 0.35, "Si235": 0.16, "N264": 0.08, "Si223": 0.08}, "hyperfine_couplings_MHz": [{"atom": "Si208", "isotope": "Si-29", "isotropic": -766.9, "principal_values": [-853.1, -725.1, -722.6]}, {"atom": "Si235", "isotope": "Si-29", "isotropic": -321.2, "principal_values": [-358.6, -303.4, -301.6]}, {"atom": "Si223", "isotope": "Si-29", "isotropic": 47.0, "principal_values": [37.8, 45.0, 58.2]}, {"atom": "N264", "isotope": "N-14", "isotropic": 22.5, "principal_values": [17.5, 17.7, 32.1]}], "localised_orbitals": [{"eV": 2.02, "spin": "up", "filling": 1.0, "share_on_the_near_atoms": 0.87, "largest_shares": {"Si208": 0.27, "Si235": 0.15, "Si223": 0.09, "N264": 0.08}}, {"eV": 3.76, "spin": "down", "filling": 0.0, "share_on_the_near_atoms": 0.85, "largest_shares": {"Si208": 0.3, "Si235": 0.14, "Si223": 0.09, "N264": 0.08}}], "included_correction_for_periodic_images_eV": 0.0, "near_atoms_angstrom": {"Si223": [0.95, -1.02, 0.62], "Si235": [-1.33, 0.16, 1.05], "Si208": [0.62, 0.76, -1.59], "N173": [-2.24, 0.73, -0.35], "H174": [-1.77, 1.44, -0.92], "N181": [2.48, -0.23, 0.63], "H182": [2.53, 0.54, -0.03], "N257": [-0.96, 1.65, 1.92], "N286": [1.51, -2.3, -0.57], "H186": [2.1, 1.11, 1.53], "N264": [0.66, -0.67, -2.69], "N292": [0.69, -1.53, 2.32], "N271": [-0.08, 2.36, -2.02], "N262": [2.21, 1.51, -1.78], "N246": [-2.38, -0.83, 2.07], "N185": [1.98, 2.05, 1.94], "Si229": [2.04, -1.73, -2.21]}}, "change of HSE06's formation energy in a cell of twice the area, eV": -0.01, "higher_forms_without_the_electronic_search": {"r²SCAN": [{"eV_higher": 0.83, "net_spin_moment_mu_B": 1, "new_bonds_angstrom": {"N173–Si224": 2.11, "H174–Si235": 1.62}, "broken_bonds_angstrom": {"N173–H174": 2.63}}]}}, {"charge": "−1", "formation_energy_eV": {"HSE06": 7.61, "HISS": 8.49, "r²SCAN": 7.18}, "in_HSE06": {"net_spin_moment_mu_B": 0, "atoms": [{"atom": "Si223", "bonds_angstrom": {"N181": 1.685, "N286": 1.774, "N292": 1.819, "Si208": 2.497}, "bond_angles_degrees": [89.3, 94.6, 100.4, 107.1, 116.2, 140.7], "iao_charge": 1.12, "iao_charge_in_the_clean_stack": 1.47}, {"atom": "Si208", "bonds_angstrom": {"N262": 1.754, "N264": 1.826, "N271": 1.851, "Si223": 2.497}, "bond_angles_degrees": [84.6, 92.9, 104.4, 105.2, 117.8, 144.8], "iao_charge": 1.02, "iao_charge_in_the_clean_stack": 1.45}, {"atom": "Si235", "bonds_angstrom": {"H174": 1.462, "N173": 1.731, "N246": 1.76, "N257": 1.769}, "bond_angles_degrees": [101.4, 102.9, 108.3, 110.6, 114.5, 118.9], "iao_charge": 1.27, "iao_charge_in_the_clean_stack": 1.48}, {"atom": "N173", "bonds_angstrom": {"Si216": 1.685, "Si235": 1.731, "Si224": 1.892}, "bond_angles_degrees": [85.3, 110.6, 120.9], "iao_charge": -1.14, "iao_charge_in_the_clean_stack": -1.0}, {"atom": "H174", "bonds_angstrom": {"Si235": 1.462}, "iao_charge": -0.19, "iao_charge_in_the_clean_stack": 0.3}], "distances_across_the_defect_angstrom": {"Si223–Si208": 2.5, "Si223–Si235": 3.43, "Si208–Si235": 3.58}, "new_bonds_angstrom": {"N173–Si224": 1.89, "H174–Si235": 1.46, "Si208–Si223": 2.5}, "broken_bonds_angstrom": {"N173–H174": 2.48}, "largest_move_of_a_host_atom_angstrom": {"within 5 Å": 2.54, "beyond": 0.22}, "included_correction_for_periodic_images_eV": 0.1, "near_atoms_angstrom": {"H174": [-0.91, -0.39, 0.26], "Si223": [1.24, -0.97, 0.43], "Si208": [0.74, 0.6, -1.45], "Si235": [-1.83, 0.44, 1.04], "N292": [0.66, -1.39, 2.1], "N257": [-1.05, 1.75, 1.94], "H186": [2.13, 1.07, 1.5], "N181": [2.75, -0.25, 0.6], "N264": [0.67, -0.75, -2.68], "H182": [2.82, 0.55, -0.02], "N286": [1.64, -2.33, -0.63], "N271": [-0.04, 2.22, -1.9], "N173": [-2.8, 1.14, -0.2], "N262": [2.25, 1.42, -1.78], "N246": [-2.56, -0.71, 2.15], "N185": [2.01, 2.0, 1.93], "Si229": [2.07, -1.8, -2.29], "Si216": [-3.7, -0.05, -0.99], "Si224": [-4.48, 1.92, 0.2]}}, "change of HSE06's formation energy in a cell of twice the area, eV": -0.06, "higher_forms_without_the_electronic_search": {"HSE06": [{"eV_higher": 0.05, "net_spin_moment_mu_B": 0, "new_bonds_angstrom": {"N173–Si224": 1.87, "H174–Si235": 1.46, "Si204–N250": 2.18, "Si208–Si223": 2.49}, "broken_bonds_angstrom": {"N173–H174": 2.47}}], "r²SCAN": [{"eV_higher": 0.06, "net_spin_moment_mu_B": 0, "new_bonds_angstrom": {"N173–Si224": 1.89, "H174–Si235": 1.46, "Si204–N250": 2.21, "Si208–Si223": 2.49}, "broken_bonds_angstrom": {"N173–H174": 2.48}}, {"eV_higher": 0.23, "net_spin_moment_mu_B": 0, "new_bonds_angstrom": {"H182–Si208": 1.44, "Si223–Si235": 2.54}, "broken_bonds_angstrom": {"N181–H182": 2.48}}, {"eV_higher": 0.4, "net_spin_moment_mu_B": 0, "new_bonds_angstrom": {"Si223–Si235": 2.47}}]}}], "to_add_to_HSE06's_formation_energies_eV": {"with N from amorphous Si₃N₄ that is in equilibrium with the element Si": -1.57}, "charges_tried_and_not_held": {"r²SCAN": {"+3": "a hole lay in the stack's own filled states, wholly or in part", "+2": "the charge or a change of bonds went elsewhere in the stack"}}, "agreement_of_the_functionals": {"formation_energies_of_one_sign": "3 of 3"}, "run_times": ["r²SCAN relaxation in our DFT code (298 atoms): 88 s on 16 vCPUs (AMD EPYC).", "search of the defect's forms with the learned potential PET-MAD, 2 runs (297 atoms): 327 to 609 s each on 16 vCPUs (AMD EPYC, Intel Xeon).", "r²SCAN single point with a search for lower states in our DFT code (298 atoms): 146 s on 16 vCPUs (AMD EPYC).", "r²SCAN rough single points on the proposed forms in our DFT code, 6 runs (297 atoms): 50 to 229 s each on 16 vCPUs (AMD EPYC 9755, Intel Xeon 6975P-C, Intel Xeon Platinum 8488C).", "r²SCAN relaxation in our DFT code, 21 runs (297 to 298 atoms): 12 to 24 s each on one H100.", "relaxations with a learned potential, and not DFT, 6 runs (297 atoms): 10 to 24 s each on one shared H100.", "r²SCAN single point with a search for lower states in our DFT code, 3 runs (297 atoms): 12 to 17 s each on one H100.", "HSE06 relaxation in our DFT code (298 atoms): 22 s on one H200.", "HSE06 single point with a search for lower states in our DFT code (298 atoms): 43 s on one H200.", "HSE06 relaxation in our DFT code, 7 runs (297 to 595 atoms): 18 to 156 s each on one H100.", "HSE06 single point with a search for lower states in our DFT code, 6 runs (297 atoms): 41 to 231 s each on one H100.", "HISS single point with a search for lower states in our DFT code, 3 runs (297 atoms): 55 to 71 s each on one H100.", "HISS single point with a search for lower states in our DFT code (298 atoms): 59 s on one H200.", "TASK single point with a search for lower states in our DFT code, 3 runs (297 atoms): 13 to 16 s each on one H100.", "TASK single point with a search for lower states in our DFT code (298 atoms): 153 s on 16 vCPUs (AMD EPYC).", "HSE06 relaxation in our DFT code (596 atoms): 509 s on 60 vCPUs (AMD EPYC)."]}